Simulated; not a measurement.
{"formula": "Na6Si3OS8", "space_group": "P2_1/c", "property": "relaxed structure and ground state", "method": {"name": "r²SCAN", "program": "dft", "in_general": "The crystal is relaxed with density functional theory in a plane-wave PAW code, using r²SCAN, a meta-GGA functional, with spin. DFT starts from a learned potential's guess (PET-MAD or PET-OMat) where that lies near the starting structure, and from the starting structure too where the guess goes far. A few collinear magnetic orders are tried wherever a moment survives, and the relaxation keeps the starting symmetry unless such an order lowers it. All this is at 0 K, for perfectly ordered crystals, without zero-point energy, spin–orbit coupling, a Hubbard U or long-range dispersion forces."}, "values": {"volume_Å3_per_atom": 21.9, "density_g_per_cm3": 2.08, "formation_energy_eV_per_atom": -1.378, "cohesive_energy_eV_per_atom": 3.99, "band_gap_eV": 4.09, "least_direct_gap_eV": 4.17, "magnetic_order": "none"}, "structure": {"cell": {"a": 6.798, "b": 14.33, "c": 17.489, "beta": 112.23}, "sites": [["Na", "4e", 0.0105, 0.0744, 0.0888], ["Na", "4e", 0.0712, 0.6521, 0.8626], ["Na", "4e", 0.1024, 0.1861, 0.3256], ["Na", "4e", 0.2739, 0.0622, 0.5277], ["Na", "4e", 0.3485, 0.5011, 0.2919], ["Na", "4e", 0.4592, 0.1726, 0.9869], ["Si", "4e", 0.1911, 0.6462, 0.6509], ["Si", "4e", 0.3043, 0.643, 0.1246], ["Si", "4e", 0.4884, 0.2321, 0.1754], ["O", "4e", 0.1874, 0.7417, 0.1295], ["S", "4e", 0.0869, 0.5381, 0.1229], ["S", "4e", 0.1026, 0.1164, 0.843], ["S", "4e", 0.2092, 0.2464, 0.072], ["S", "4e", 0.2464, 0.6757, 0.3417], ["S", "4e", 0.2863, 0.5622, 0.574], ["S", "4e", 0.4116, 0.141, 0.2603], ["S", "4e", 0.4179, 0.6357, 0.0301], ["S", "4e", 0.4365, 0.6289, 0.775]], "relaxed_in": "r²SCAN", "starting_structure": "a measured one from the Crystallography Open Database", "before_relaxation": {"space_group": "P2_1/c", "cell": {"a": 6.801, "b": 14.341, "c": 17.514, "beta": 112.29}, "sites": [["Na", "4e", 0.0116, 0.0765, 0.0881], ["Na", "4e", 0.0699, 0.6512, 0.8616], ["Na", "4e", 0.1075, 0.186, 0.327], ["Na", "4e", 0.2742, 0.0625, 0.5278], ["Na", "4e", 0.3455, 0.5009, 0.2918], ["Na", "4e", 0.4573, 0.1704, 0.9873], ["Si", "4e", 0.1939, 0.6462, 0.6509], ["Si", "4e", 0.3045, 0.6436, 0.1243], ["Si", "4e", 0.4916, 0.2331, 0.1772], ["O", "4e", 0.186, 0.7423, 0.1277], ["S", "4e", 0.0889, 0.539, 0.1229], ["S", "4e", 0.0972, 0.1156, 0.8424], ["S", "4e", 0.2138, 0.2475, 0.0738], ["S", "4e", 0.2456, 0.6774, 0.3407], ["S", "4e", 0.2883, 0.5613, 0.5746], ["S", "4e", 0.4139, 0.1415, 0.2609], ["S", "4e", 0.4199, 0.6358, 0.0308], ["S", "4e", 0.4365, 0.6293, 0.7738]]}}, "measured": ["The calculation began from the structure of COD 7044187 (Wu et al., Dalton Trans., 2017, doi:10.1039/C7DT03125D)."], "notes_on_the_results": {"notes": ["Relaxed Na₆Si₃OS₈: space group P2_1/c, 72 atoms in the primitive cell, 21.90 Å³ per atom, 2.08 g/cm³", "Neighbours: Na1 has 6 S at 2.79 to 3.34 Å [NaS₆ octahedron, uneven bonds, angles 66 to 104°]. Na2 has 6 S (4 at 2.82 to 2.99 and 2 at 3.37 to 3.39 Å) [1 more S at 4.01 Å]. Na3 has 1 O at 2.51 Å, 5 S (4 at 2.80 to 2.99 and 1 at 3.36 Å) and 2 Si at 3.25 and 3.26 Å. Na4 has 6 S (5 at 2.84 to 3.00 and 1 at 3.40 Å) and 1 Si at 3.36 Å [NaS₆ octahedron, uneven bonds, angles 64 to 102°]. Na5 has 6 S at 2.75 to 2.94 Å [NaS₆ octahedron, angles 73 to 106°]. Na6 has 5 S at 2.83 to 2.92 Å [NaS₅ square pyramid]. Si1 and Si2 have 1 O at 1.64 to 1.65 Å and 3 S at 2.08 to 2.20 Å [SiOS₃ tetrahedron, angles 104 to 117°]. Si3 has 4 S at 2.08 to 2.18 Å [SiS₄ tetrahedron, angles 105 to 118°]. O has 2 Si at 1.64 and 1.65 Å (152° apart) and 1 Na at 2.51 Å. S1 and S4 have 1 Si at 2.10 Å and 5 Na at 2.80 to 2.99 Å. S2 has 1 Si at 2.08 Å and 5 Na at 2.75 to 3.37 Å. S3 and S5 have 1 Si at 2.08 Å and 4 Na at 2.79 to 2.95 Å. S6 has 2 Si at 2.18 and 2.20 Å (105° apart) and 3 Na (1 at 2.82, 1 at 2.94 and 1 at 3.34 Å). S7 has 1 Si at 2.08 Å and 5 Na (4 at 2.85 to 3.00 and 1 at 3.36 Å). S8 has 2 Si at 2.16 and 2.19 Å (106° apart) and 3 Na (1 at 2.87, 1 at 3.39 and 1 at 3.40 Å). The shortest Si–Si distance is 3.19 Å and Na–Na 3.57 Å.", "Formation energy: −1.378 eV per atom, from bcc Na (space group Im-3m), Si (space group Fd-3m), O₂ molecules and orthorhombic S₈ (space group Fddd).", "Magnetism: no moments survive from a start with parallel spins.", "Band gap (r²SCAN): 4.09 eV, indirect, from the zone-boundary point k = (0.5, 0, 0) to Γ. The least direct gap is 4.17 eV, at the zone-boundary point k = (0.5, 0, 0). Here k is in the reciprocal axes of the conventional cell."]}, "run_times": {"this_calculation": ["The learned potential PET-MAD, first guess at the structure, which DFT may not use (72 atoms): 26 s on 4 vCPUs (AMD EPYC).", "r²SCAN single point, 2 runs (72 atoms): 54 s (8 k-points, spin-polarised) and 55 s (36 k-points) on 16 vCPUs.", "r²SCAN relaxation (72 atoms, 8 k-points, 6 steps): 41 s on 16 vCPUs (AMD EPYC).", "r²SCAN single point with band energies, 3 runs (72 atoms, 8 k-points): from 63 s (bands at 35 k-points) to 1.8 min (bands at 28 k-points) on 16 vCPUs, summing to 3.9 min.", "Together these used 1.7 vCPU-hours."]}}